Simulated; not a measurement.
{"formula": "Sr3Co2WO9", "space_group": "C2/m", "property": "magnetic ground state among collinear orders", "method": {"name": "r²SCAN+U (U = 2.3 eV on Co and 3 eV on W)", "program": "dft", "known_error": "On oxides and halides with a U in our tests, it told rightly whether a magnet has a net moment or is an antiferromagnet in 158 of 184, missed measured ordered moments by 0.3 μB on average, and gave an order to 10 of 11 that really have none. Its competing phases and elements may have used any of our builds. Put on one zero, their energies agreed within 0.13 meV per atom in nine of ten, but about one magnetic run in fifty ended in another state."}, "notes": ["The moments are spins alone, and a site's is that within a sphere whose radius is about 0.4 of its atom's shortest bond.", "A label such as Co2 counts that element's sites, in the structure's order.", "The values with spin–orbit coupling rest on a further run, with no atom moved and the spins started along c. All the others leave it out.", "In our tests on oxides, the gap in r²SCAN with a U missed measured ones by 0.5 eV on average, and was about as often too wide as too narrow."], "caution": "Some of these results are doubtful; see the notes after them.", "structure": {"cell": {"a": 9.607, "b": 16.564, "c": 5.598, "beta": 125.48}, "sites": [["Sr", "4i", 0.2609, 0, 0.7614], ["Sr", "8j", 0.2439, 0.3396, 0.7434], ["Co", "2a", 0, 0, 0], ["Co", "2d", 0, 0.5, 0.5], ["Co", "4g", 0, 0.3391, 0], ["W", "4h", 0, 0.1683, 0.5], ["O", "4i", 0.2384, 0, 0.2005], ["O", "8j", 0.0176, 0.4159, 0.2684], ["O", "8j", 0.0226, 0.0872, 0.2832], ["O", "8j", 0.0227, 0.2493, 0.2798], ["O", "8j", 0.2425, 0.168, 0.7856]], "relaxed_in": "r²SCAN+U (U = 2.3 eV on Co and 3 eV on W)", "starting_structure": "a calculated one from the Materials Project"}, "values": {"magnetic_order": "ferrimagnetic", "kind_of_order_is_decided_in_this_method": false, "net_moment_μB_per_formula_unit": 4.0, "magnetisation_T": 0.26, "site_moments_μB": {"Co2": -2.88, "Co1": 2.92, "Co3": 2.93, "O1": 0.15, "O5": 0.08, "O3": 0.06, "O4": 0.07, "O2": 0.09}, "with_spin_orbit": {"sizes_of_spin_moments_μB": {"Co": 2.91, "O": 0.08}, "net_spin_moment_μB_per_formula_unit": 4.0}, "without_it_on_the_same_k_points": {"sizes_of_spin_moments_μB": {"Co": 2.92, "O": 0.08}, "net_spin_moment_μB_per_formula_unit": 4.0}, "list_of_orders": [{"order": "spins opposed in none of the Co2–Co3 pairs at 3.84 Å, none of the Co1–Co2 pairs at 3.90 Å, none of the Co3–Co3 pairs at 5.29 Å, none of the Co1–Co3 pairs at 5.47 Å and all at 5.63 Å (0.4 to 2.9 μB on Co)", "energy_meV_per_magnetic_atom": -7.7}, {"order": "parallel spins (0.4 to 2.9 μB on Co)", "energy_meV_per_magnetic_atom": 0}, {"order": "spins opposed in none of the Co3–Co3 pairs at 5.29 Å, half of the Co1–Co3 pairs at 5.47 Å and none at 5.63 Å (2.9 μB on only 3/4 of the Co)", "energy_meV_per_magnetic_atom": 3.3}]}, "ground_state": {"method": "r²SCAN+U", "program": "dft", "energy_above_hull_meV_per_atom": 16}, "notes_on_the_results": {"notes": ["By their coarse meshes of k-points, the list's energies can be several meV off.", "The crystal's relaxation began in space group Immm with 30 atoms in the primitive cell, and didn't keep that symmetry.", "Spins are opposed in all of the Co2–Co3 pairs at 3.87 Å and in all of the Co1–Co2 pairs at 3.91 Å. The pairs that O bridges at over 140° are Co–O–Co at 3.87 Å (171°) and 3.91 Å (168°), all opposed.", "This is the lowest state found from 25 collinear starts. The list's distances and energies, per Co, are from rougher runs with fewer k-points, on the structure relaxed from parallel spins. The order that ends lowest has all of Co2–Co3 at 3.84 Å, all of Co1–Co2 at 3.90 Å, none of Co3–Co3 at 5.29 Å, none of Co1–Co3 at 5.47 Å and none at 5.63 Å opposed. With the two compared states relaxed and with the full k-points, this state lies 77 meV per Co below parallel spins. The order that is lowest in the list ends 70 meV per Co above this one. The list leaves out further states, from +4.3 up.", "The electrons with a U may settle in several states, and this is the lowest that a search found in this cell. A run that starts from free atoms' orbitals, with high parallel spins, ends instead in another insulating state. That lies 14 meV per atom above the lowest state that a search of the orbitals finds, with both on a starting guess that a learned potential had relaxed and DFT hadn't."]}}